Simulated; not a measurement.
{"formula": "Li2CaBr4", "space_group": "C2/m", "property": "phonon spectrum", "method": {"name": "harmonic phonons by finite displacements in r²SCAN+rVV10", "program": "The DFT code for the forces and phonopy 4.13 for the interpolation, with our own scripts for the force constants and sums", "known_error": "In our tests of r²SCAN on insulators without moments, the highest optical frequency at Γ, without any longitudinal shift, was typically 1.3% from the measured one (91 crystals) and the entropy at 298 K 1.2% (62), with nine in ten within about 6 and 4%, but one soft polar mode was 30% too low."}, "notes": ["The force constants are from frozen waves at 12 distinct wavevectors, on a superlattice that is at least 13 Å across.", "The LO–TO splitting is from Born charges and ε∞ found by perturbation theory with r²SCAN.", "The optical frequencies at Γ are without the shift of the longitudinal modes.", "The sums over the modes are given whether or not the crystal survives to each temperature, and leave out anharmonicity and thermal expansion.", "An instability between the calculated wavevectors could be missed, as could a weak one to a uniform strain.", "The Debye temperature is that of a Debye spectrum with the same mean frequency, and can lie far from the usual one, which rests on the sound waves.", "The dispersion's lines are in the reciprocal axes of the conventional cell, and run from Γ up to the wave that doubles the primitive cell. A point with * is interpolated, which is least sure for the lowest branches, and can make a real mode imaginary. At ζ = 0 the longitudinal modes have their shift for that direction.", "Wavevectors q are in the reciprocal axes of the conventional cell.", "The remaining notes are on the crystal's structure and ground state.", "The gap of a halide in r²SCAN+rVV10 is typically 25 to 35% too narrow, by our tests."], "values": {"has_imaginary_modes": false, "highest_frequency_cm-1": 388, "optical_frequencies_at_gamma_cm-1": [48, 48, 49, 71, 83, 94, 104, 120, 141, 185, 190, 209, 226, 279, 287, 295, 331, 363], "highest_longitudinal_frequency_at_gamma_cm-1": 388, "frequencies_at_zone_boundary_cm-1": {"q = (1, 0, 0)": [19, 27, 34, 40, 56, 72, 74, 76, 94, 97, 104, 133, 191, 196, 217, 246, 287, 295, 310, 346, 370], "q = (0, 0, 1/2)": [33, 34, 38, 46, 58, 59, 71, 73, 103, 104, 106, 133, 190, 203, 214, 233, 271, 286, 295, 370, 372], "q = (1, 0, 1/2)": [33, 33, 48, 51, 52, 64, 70, 73, 77, 97, 121, 133, 187, 191, 220, 224, 286, 295, 297, 348, 387], "q = (1/2, 1/2, 1/2)": [40, 40, 45, 58, 58, 72, 85, 90, 103, 118, 121, 129, 176, 189, 225, 230, 234, 312, 319, 360, 367], "q = (1/2, 1/2, 0)": [48, 51, 55, 59, 66, 69, 88, 95, 107, 108, 120, 124, 176, 187, 226, 230, 232, 318, 318, 355, 357]}, "dispersion_cm-1": {"(ζ, 0, 0)": {"ζ = 0": [0, 0, 0, 48, 49, 50, 71, 83, 99, 104, 120, 141, 189, 190, 226, 238, 287, 295, 307, 347, 363], "ζ = 1/4*": [6, 12, 18, 42, 49, 56, 71, 82, 99, 103, 117, 140, 190, 190, 223, 241, 287, 295, 307, 347, 364], "ζ = 1/2*": [12, 22, 31, 40, 46, 63, 73, 80, 98, 100, 112, 137, 190, 193, 219, 244, 286, 295, 308, 347, 366], "ζ = 3/4*": [17, 29, 30, 43, 50, 69, 74, 78, 96, 98, 107, 134, 191, 195, 217, 246, 287, 295, 309, 346, 369], "ζ = 1": [19, 27, 34, 40, 56, 72, 74, 76, 94, 97, 104, 133, 191, 196, 217, 246, 287, 295, 310, 346, 370]}, "(0, ζ, 0)": {"ζ = 0": [0, 0, 0, 48, 48, 49, 71, 83, 95, 104, 120, 141, 185, 209, 212, 226, 279, 295, 331, 349, 363], "ζ = 1/4*": [29, 33, 44, 51, 67, 78, 80, 82, 93, 108, 114, 135, 184, 194, 222, 226, 248, 312, 336, 338, 362], "ζ = 1/2*": [43, 51, 58, 62, 64, 67, 89, 97, 102, 115, 116, 124, 177, 187, 227, 229, 231, 315, 322, 352, 360], "ζ = 3/4*": [37, 39, 42, 56, 63, 71, 77, 92, 98, 106, 115, 129, 188, 202, 211, 223, 260, 311, 314, 355, 362], "ζ = 1": [19, 27, 34, 40, 56, 72, 74, 76, 94, 97, 104, 133, 191, 196, 217, 246, 287, 295, 310, 346, 370]}, "(0, 0, ζ)": {"ζ = 0": [0, 0, 0, 48, 49, 53, 71, 83, 95, 104, 120, 141, 190, 209, 212, 226, 285, 287, 295, 363, 375], "ζ = 1/8*": [9, 10, 18, 47, 48, 57, 71, 82, 94, 104, 121, 139, 190, 208, 213, 227, 283, 287, 295, 364, 375], "ζ = 1/4*": [19, 20, 34, 46, 46, 65, 72, 79, 91, 104, 121, 134, 190, 206, 213, 229, 278, 286, 295, 366, 374], "ζ = 3/8*": [28, 29, 42, 46, 47, 66, 72, 74, 95, 104, 115, 133, 190, 204, 214, 231, 273, 286, 295, 369, 373], "ζ = 1/2": [33, 34, 38, 46, 58, 59, 71, 73, 103, 104, 106, 133, 190, 203, 214, 233, 271, 286, 295, 370, 372]}}, "density_of_states": {"bin_width_cm-1": 20, "percent_of_modes": [1, 7, 14, 11, 8, 9, 6, 0, 1, 7, 4, 8, 2, 1, 3, 6, 2, 4, 4, 1]}, "mean_frequency_cm-1": 159, "mean_frequency_by_element_cm-1": {"Li": 290, "Ca": 175, "Br": 89}, "debye_temperature_of_the_mean_frequency_K": 305, "widest_gap_cm-1": 35, "branch_groups": [{"branches": 12, "range_cm-1": [0, 141], "kinetic_energy_percent": {"Br": 92}}, {"branches": 9, "range_cm-1": [176, 388], "kinetic_energy_percent": {"Li": 63, "Ca": 26, "Br": 11}}], "zero_point_energy_meV_per_atom": 29.5, "vibrational_free_energy_meV_per_atom": {"50 K": 28, "100 K": 22, "200 K": -3, "298 K": -38, "600 K": -189, "1000 K": -449}, "vibrational_entropy_J_per_K_mol_atoms": {"50 K": 7.3, "100 K": 16.5, "200 K": 29.9, "298 K": 39.0, "600 K": 55.8, "1000 K": 68.4}, "isochoric_heat_capacity_J_per_K_mol_atoms": {"50 K": 10.2, "100 K": 16.5, "200 K": 21.7, "298 K": 23.3, "600 K": 24.5, "1000 K": 24.8}, "isochoric_specific_heat_at_298_K_J_per_g_K": 0.437, "mean_on_site_force_constant_N_per_m": {"Li": 37, "Ca": 83, "Br": 50}, "rms_displacement_along_one_axis_at_298_K_Å": {"Li": 0.197, "Ca": 0.151, "Br": 0.169}, "rms_displacement_along_one_axis_at_0_K_Å": {"Li": 0.102, "Ca": 0.058, "Br": 0.056}, "rms_displacement_by_axis_at_298_K_Å": {"Li": {"a": 0.204, "b": 0.182, "c": 0.188}, "Ca": {"a": 0.161, "b": 0.128, "c": 0.164}, "Br": {"a": 0.168, "b": 0.159, "c": 0.175}}}, "structure": {"cell": {"a": 13.595, "b": 4.269, "c": 6.922, "beta": 105.65}, "sites": [["Li", "4i", 0.3167, 0, 0.3928], ["Ca", "2a", 0, 0, 0], ["Br", "4i", 0.1291, 0, 0.4097], ["Br", "4i", 0.3751, 0, 0.0826]], "relaxed_in": "r²SCAN+rVV10", "starting_structure": "a calculated one from the Alexandria database"}, "ground_state": {"method": "r²SCAN+rVV10", "program": "dft", "energy_above_hull_meV_per_atom": 21, "magnetic_order": "none"}, "notes_on_the_results": {"notes": ["The zone's boundary is listed only where a wave doubles the cell. The softest mode there has 85% of its kinetic energy on Br and 11% on Ca, and moves the atoms mostly along c."]}, "run_times": {"this_property": ["r²SCAN+rVV10 single point, 65 runs: from 10 s (7 atoms, 72 k-points) to 31 s (14 atoms, 36 k-points) on 4 vCPUs (Intel Xeon), summing to 25 min.", "r²SCAN+rVV10 single point, 52 runs: from 9 s (21 atoms, 24 k-points) to 42 s (42 atoms, 12 k-points) on 16 vCPUs (Intel Xeon), summing to 18 min.", "r²SCAN DFPT permittivity and Born charges with their ground state (7 atoms, 72 k-points, further k-points of its own for the field's response): 8 s on 16 vCPUs (Intel Xeon).", "phonopy, phonon spectrum and thermal properties from given force constants (7 atoms): 2 s on 4 vCPUs (AMD EPYC).", "phonopy, phonon density of states from given force constants (7 atoms): 1 s on 4 vCPUs (AMD EPYC).", "phonopy, phonon dispersion from given force constants (7 atoms): 1 s on 4 vCPUs (AMD EPYC).", "Together these used 6.4 vCPU-hours."]}}